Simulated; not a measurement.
{"title": "Diffusion of Ni through Ti₂N, by Ti vacancies", "series": ["Guests in Ti₂N, on the Ti site", "Ni in conducting nitrides, on a metal's site"], "method": "Plane-wave PAW DFT in our DFT code, in a neutral periodic cell of the ideal crystal, of fixed size, at 0 K, with no zero-point energy or spin–orbit coupling. The learned potential PET-MAD-S 1.6 proposed starting structures, and gives none of the values. r²SCAN relaxed them with quicker settings: a 2×2×2 k-mesh, a smearing of 0.2 eV, coarser grids, larger cores for a host's late metals, and plane waves that fade out around 390 eV. r²SCAN's energies are single points at those structures, on a 6×6×6 mesh (interpolated from a coarser one) with that cutoff at 510 eV and a search for lower electronic and magnetic states, and are extrapolated from a smearing of 0.1 eV to none. PBEsol, RPBE and optB86b-vdW gave single points on the coarse mesh, with spin only where r²SCAN has moments and with those structures stretched to each one's own lattice, and take r²SCAN's correction for the mesh. HSE06 did likewise at r²SCAN's lattice, for r²SCAN's lowest form and highest saddle alone, though a hybrid on so coarse a mesh is unreliable in a conductor.", "search": "The potential found 19 forms and tried 57 paths between them. r²SCAN then made 15 relaxations, screened the saddles that could matter by single points, and made 7 climbing-image elastic bands, from bent starts. No saddle's vibrations were calculated. The search allows one vacancy, within 5.2 Å of the guest, and at most one host atom on a wrong site, so it leaves out clusters of vacancies. This is diffusion through the perfect lattice, while in a real film grain boundaries are often much faster.", "definitions": "The migration barrier is the highest saddle of the lowest path found on which the guest can travel without end, over the defect's lowest form. The pair has to travel as a whole, so the vacancy must also get round the guest, or leave it and come back. A binding energy is positive where the two attract. The activation energies are the highest saddle over the lone guest on its site, with and without the cost of making the vacancy, and hold at low temperature while few guests are paired. But where a vacancy costs less than the binding energy, most guests on these sites are paired in equilibrium, so the one with equilibrium vacancies counts from the pair, and equals the migration barrier. Clusters aren't allowed for. A guest that prefers another sort of site has to pay that difference too. A removed host atom goes to a reservoir at either of two limits. Each is where the host meets that pure element (hexagonal close-packed Ti; N₂ gas) or, if that comes first, where the other element's vacancies cost nothing. Each method has its own limits, which are named as in r²SCAN. These are outer bounds, which ignore antisites, the host's other compounds and any that the guest would form. A relaxation volume is by how much the defect would swell the crystal at a fixed shape (which the bulk modulus also assumes), and directions are on the conventional cell's three axes.", "known_errors": "Against measurements, the main method's activation energies with equilibrium vacancies, taken at a pure element's chemical potential or midway between the two and not at these records' narrower limits, were 51% off on average (2.25 eV, and at worst 101% too high, for Mo in MoSi₂) for 10 cases in TiC, ZrC, NbC, NiAl, MoSi₂, TiSi₂, CoSi₂ and TiN, and 9 were too high. That misses our mark for the values. The other functionals erred alike. The cell's size and the search's limits explain a part. The rest, which wasn't tested, is probably that real samples are off stoichiometry, and diffuse by clusters of defects or along boundaries. So diffusion in a real film may be many decades faster. The barrier wasn't checked apart from the other terms. In tests, a final mesh 1.6 times as dense moved 9 barriers by 0.01 eV on average (0.4% of their size, and 0.03 eV at most), and 21 vacancies' formation energies by 0.03 eV on average (1.4% of their size, and 0.13 eV at most). Cells of twice the size moved 14 barriers by 0.09 eV on average (3.0% of their size, and 0.39 eV at most), and 12 vacancies' formation energies by 0.07 eV on average (2.3% of their size, and 0.29 eV at most). VASP in our DFT code's place moved 7 barriers by 0.01 eV on average (0.3% of their size, and 0.02 eV at most), and 4 vacancies' formation energies by 0.01 eV on average (0.3% of their size, and 0.02 eV at most). The search can miss a lower path or form. Of 53 routes that a test searched again, twice as hard and with other potentials, 4 ended with a saddle or a resting form over 0.1 eV lower, and 2 with one that much higher, by up to 23% of the barrier. Binding energies are less sure in proportion. The denser mesh moved 7 of them by 0.03 eV on average (9% of their size, and 0.06 eV at most), and the larger cells moved 10 by 0.04 eV (10%, and 0.14 eV at most).", "host": {"name": "Ti₂N", "structure": "anti-rutile", "space_group": "P4_2/mnm (136)", "r²SCAN lattice constants, Å": [4.935, 4.935, 3.023], "r²SCAN bulk modulus, GPa": 217, "supercell": "96 sites, at least 11.57 Å from their images", "formation energy, eV per atom": {"r²SCAN": -1.47, "PBEsol": -1.47, "RPBE": -1.18, "optB86b-vdW": -1.45}, "r²SCAN chemical potentials, in eV from the pure elements'": {"Ti-rich": {"Ti": 0.0, "N": -4.4}, "N-rich": {"Ti": -2.2, "N": 0.0}}}, "values": {"migration barrier, eV": {"r²SCAN": 2.38, "PBEsol": 2.36, "RPBE": 2.2, "optB86b-vdW": 2.25, "HSE06": 2.44}, "vacancy's formation energy, eV": {"against pure Ti": {"r²SCAN": 3.86, "PBEsol": 4.1, "RPBE": 3.46, "optB86b-vdW": 3.94}, "Ti-rich": {"r²SCAN": 3.86, "PBEsol": 4.1, "RPBE": 3.46, "optB86b-vdW": 3.94}, "N-rich": {"r²SCAN": 1.66, "PBEsol": 1.89, "RPBE": 1.69, "optB86b-vdW": 1.76}}, "activation energy with equilibrium vacancies, eV": {"Ti-rich": {"r²SCAN": 5.7, "PBEsol": 5.93, "RPBE": 5.18, "optB86b-vdW": 5.68}, "N-rich": {"r²SCAN": 3.5, "PBEsol": 3.72, "RPBE": 3.41, "optB86b-vdW": 3.51}}, "binding energy of the lowest pair, eV": {"r²SCAN": 0.54, "PBEsol": 0.53, "RPBE": 0.48, "optB86b-vdW": 0.51}, "activation energy at a fixed concentration of vacancies, eV": {"r²SCAN": 1.84, "PBEsol": 1.83, "RPBE": 1.72, "optB86b-vdW": 1.74}, "r²SCAN binding energy of a pair 4.94 Å apart, partly with the quicker settings, eV": -0.01, "the path's highest hop that moves the guest": {"in which": "the guest moves 2.92 Å", "its top over the lowest pair, eV": {"r²SCAN": 1.37, "PBEsol": 1.48, "RPBE": 1.21, "optB86b-vdW": 1.34}}, "directions": "That barrier is for travel in all three dimensions.", "agreement": "r²SCAN, PBEsol, RPBE and optB86b-vdW put the migration barrier from 2.20 to 2.38 eV, a spread of 8% of r²SCAN's value."}, "rates": {"about": "Each is log₁₀ of a rate in s⁻¹, as ν exp(−E/kT) with that functional's energy. ν is 5.5 THz, the frequency in a sine-shaped well of the limiting hop's r²SCAN height, length and mass. That leaves out the entropy and the number of equivalent hops, which can add two or more decades, and an error of 0.1 eV is 0.75 decades at 400 °C.", "one pair's passages over the highest saddle": {"100 °C": {"r²SCAN": -19.5, "PBEsol": -19.2, "RPBE": -17.0, "optB86b-vdW": -17.7}, "400 °C": {"r²SCAN": -5.1, "PBEsol": -4.9, "RPBE": -3.7, "optB86b-vdW": -4.1}, "800 °C": {"r²SCAN": 1.5, "PBEsol": 1.6, "RPBE": 2.4, "optB86b-vdW": 2.1}}}, "the lowest form, in r²SCAN": {"form": "The guest is on a site of Ti, 0.08 Å from its centre. Empty site: Ti (3.1 Å from the guest).", "guest's nearest atoms' distances, Å": {"N": [1.99, 2.0, 2.08]}, "guest's moment, μB": 0.0, "relaxation volume, Å³": -6.9, "atoms around the guest (x y z from it, Å)": "N -1.40 -1.40 -0.11; N 0.97 0.97 1.46; N 1.01 1.01 -1.51; Ti 1.94 1.94 -0.02; Ti 2.41 -0.51 1.46; Ti -0.51 2.42 1.46; Ti -0.46 -2.46 1.40; Ti -2.46 -0.46 1.40; Ti 2.35 -0.52 -1.57; Ti -0.52 2.35 -1.57; Ti -0.41 -2.39 -1.60; Ti -2.39 -0.41 -1.60; Ti -0.02 -0.02 2.98"}, "the highest saddle, in r²SCAN": {"on a hop in which": "an atom of Ti moves 2.82 Å", "that atom's nearest atoms' distances, Å": {"N": [1.92, 2.31]}, "guest's nearest atoms' distances, Å": {"N": [1.95, 1.96, 2.29]}, "guest's moment, μB": 0.0, "relaxation volume, Å³": -5.9, "atoms around the guest (x y z from it, Å)": "N 1.07 0.98 1.31; N -1.31 -1.44 -0.19; N 1.26 0.95 -1.67; Ti -2.36 -0.50 1.32; Ti -0.40 2.44 1.34; Ti -0.34 -2.48 1.31; Ti 2.04 1.96 -0.20; Ti -0.44 1.28 -2.50; Ti 0.08 -0.02 2.87; Ti 2.52 -0.51 1.34; Ti -0.29 -2.36 -1.70; Ti -2.40 -0.50 -1.68; Ti 2.52 -0.56 -1.69; Ti -2.81 1.98 -0.21; N -1.35 -1.50 2.84"}, "path": {"about": "Energies here are r²SCAN's with the quicker settings, over form A, which is the lowest with the final ones. These hops can be repeated without end, and each round advances the guest by 2.47 Å along [1 0 0] on average.", "forms": {"A": {"energy, eV": 0.0, "form": "The guest is on a site of Ti, 0.08 Å from its centre. Empty site: Ti (3.1 Å from the guest)."}, "B": {"energy, eV": 0.38, "form": "The guest is on a site of Ti, 0.1 Å from its centre. Empty site: Ti (2.9 Å from the guest)."}, "C": {"energy, eV": 0.34, "form": "The guest is on a site of Ti, 0.14 Å from its centre. Empty site: Ti (3.0 Å from the guest)."}}, "hops": [{"from": "A", "to": "B", "in which": "an atom of Ti moves 2.82 Å", "top, eV": 2.35}, {"from": "B", "to": "C", "in which": "the guest moves 2.92 Å", "top, eV": 1.33}, {"from": "C", "to": "A", "in which": "an atom of Ti moves 2.78 Å", "top, eV": 2.08}]}, "run_times": ["r²SCAN relaxation of the perfect supercell, in our DFT code (96 atoms): 59 s on 16 vCPUs (AMD EPYC).", "r²SCAN single points at the full cutoff, on the fine mesh with a search for lower electronic states, and on the coarse mesh, in our DFT code, 10 runs (95 to 96 atoms): 547 to 1,267 s each on 16 vCPUs (AMD EPYC, Intel Xeon).", "single points in PBEsol, RPBE, optB86b-vdW, in our DFT code, 4 runs (95 to 96 atoms): 85 to 1,653 s each on 8 vCPUs (AMD EPYC).", "relaxations of a reference crystal or molecule in each functional, in our DFT code, 8 runs (1 to 6 atoms): 7 to 43 s each on 8 vCPUs (AMD EPYC).", "a search for forms and paths with the learned potential PET-MAD-S 1.6, which only proposes structures (95 atoms): 716 s on 8 vCPUs (AMD EPYC).", "a stretch of the search for the lowest path, which is many r²SCAN relaxations and elastic bands, in our DFT code (95 atoms): 2,824 s on 16 vCPUs (Intel Xeon).", "single points in HSE06, in our DFT code (95 atoms): 43 s on one H200.", "a search for single sites' forms with the learned potential PET-MAD-S 1.6, which only proposes structures, 2 runs (95 to 96 atoms): 66 to 418 s each on 4 vCPUs (AMD EPYC).", "r²SCAN relaxations of one site, in our DFT code, 2 runs (95 to 96 atoms): 238 to 261 s each on 8 vCPUs (AMD EPYC)."]}